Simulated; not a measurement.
{"formula": "Hf2Sb2S7", "space_group": "Imm2", "property": "relaxed structure and formation energy", "method": {"name": "r²SCAN+rVV10", "program": "dft"}, "notes": ["A learned potential took the relaxation's first steps, and DFT finished it. No distortion of lower symmetry was looked for, except any that an order of spins or orbitals brings, so the crystal may be unstable against one.", "The values with spin–orbit coupling rest on a further run, with no atom moved. All the others leave it out.", "The hull is built from a list of measured and predicted phases of these elements, in the same method. Most of those were relaxed by a learned potential and then loosely by DFT, which in a few left the potential's cell as it was.", "In our tests the cohesive energies of 22 transition metals missed by 0.4 eV per atom on average, and a compound carries its elements' errors in proportion.", "A label such as Hf1 counts that element's sites, in the structure's order.", "The formation energy is relative to hcp Hf, rhombohedral Sb and orthorhombic S₈.", "Our list of phases has no other structure of this formula, so none was compared.", "The gap in r²SCAN+rVV10 is typically 20 to 30% too narrow, by our tests."], "caution": "Some of these results are doubtful; see the notes after them.", "structure": {"cell": {"a": 3.657, "b": 13.549, "c": 11.287}, "sites": [["Hf", "2a", 0, 0, 0], ["Hf", "2b", 0, 0.5, 0.2073], ["Sb", "4d", 0, 0.2152, 0.4946], ["S", "2a", 0, 0, 0.5453], ["S", "4d", 0, 0.1114, 0.8259], ["S", "4d", 0, 0.3078, 0.1411], ["S", "4d", 0, 0.3897, 0.5859]], "relaxed_in": "r²SCAN+rVV10", "before_relaxation": {"source": "a calculated one from the Alexandria database", "space_group": "Imm2", "cell": {"a": 3.651, "b": 13.572, "c": 12.251}, "sites": [["Hf", "2a", 0, 0, 0], ["Hf", "2b", 0, 0.5, 0.2323], ["Sb", "4d", 0, 0.2081, 0.5264], ["S", "2a", 0, 0, 0.581], ["S", "4d", 0, 0.1127, 0.8389], ["S", "4d", 0, 0.3057, 0.1662], ["S", "4d", 0, 0.3921, 0.5851]]}}, "values": {"formation_energy_eV_per_atom": -1.014, "energy_above_hull_meV_per_atom": 116, "cohesive_energy_eV_per_atom": 4.7, "band_gap_eV": 1.25, "gap_is_direct": false, "least_direct_gap_eV": 1.27, "density_g_per_cm3": 4.9, "volume_Å3_per_atom": 25.42, "magnetic_order": "none", "formation_energy_with_spin_orbit_eV_per_atom": -1.008, "band_gap_with_spin_orbit_eV": 1.25, "least_direct_gap_with_spin_orbit_eV": 1.27, "dimensions_of_bonding": 3, "is_polar": true, "nearest_neighbours_Å": {"Hf–S": 2.48, "Sb–S": 2.49}, "neighbours": {"Hf1": "6 S (2 at 2.48 and 4 at 2.55 Å) [HfS₆ trigonal prism]", "Hf2": "8 S (2 at 2.59, 2 at 2.71 and 4 at 2.72 Å)", "Sb": "4 S (2 at 2.49, 1 at 2.58 and 1 at 2.97 Å) [SbS₄, all to one side, with angles of 75, 81, 95 and 145°; 2 more S at 3.53 Å]", "S1": "2 Hf at 2.59 Å (90° apart) and 2 Sb at 2.97 Å", "S2": "3 Hf (1 at 2.48 and 2 at 2.72 Å)", "S3": "2 Sb at 2.49 Å and 1 Hf at 2.71 Å", "S4": "2 Hf at 2.55 Å and 1 Sb at 2.58 Å"}, "shortest_distances_of_other_pairs_Å": {"Hf–Hf": 3.66, "Sb–Sb": 3.66}, "lowest_mixture_of_other_formulas": [{"formula": "HfS2", "space_group": "P-3m1", "share_of_atoms": 0.545, "formation_energy_eV_per_atom": -1.806, "structure_is_from": "the Materials Project"}, {"formula": "Sb2S3", "space_group": "Pnma", "share_of_atoms": 0.455, "formation_energy_eV_per_atom": -0.319, "structure_is_from": "the Materials Project"}], "energy_above_that_mixture_meV_per_atom": 116}, "notes_on_the_results": {"notes": ["The crystal's relaxation moved far from the starting structure.", "Through its 6 S, Hf1 shares edges with 4 Hf, and corners with 4 Sb. Through its 8 S, Hf2 shares faces with 2 Hf, and edges with 2 Hf and 4 Sb. Through its 4 S, Sb shares edges with 2 Hf, and corners with 2 Hf and 3 Sb (Sb–S–Sb 95 to 158°).", "No moments survive from a start with parallel spins.", "The band gap is indirect, from a point near k = (0, 0, 0.64) to a point near k = (0, 0, 0.36). At their nearest, the two edges' k-points lie 0.15 Å⁻¹ apart. The least direct gap lies at a point near k = (0, 0, 0.55). Here k is in the reciprocal axes of the conventional cell."], "on_the_method": {"known_error": "On compounds with a large volume per atom in our tests, it missed measured formation enthalpies by 0.06 eV per atom and volumes by 1.7% on average. Its competing phases and elements may have used any of our builds. Put on one zero, their energies agreed within 0.13 meV per atom in nine of ten, but about one magnetic run in fifty ended in another state."}}, "run_times": {"relaxation_and_ground_state": ["The learned potential PET-MAD, first guess at the structure, which DFT may not use (11 atoms): 14 s on 4 vCPUs (Intel Xeon).", "r²SCAN+rVV10 single point, 3 runs (11 atoms): from 9 s (24 k-points) to 25 s (160 k-points) on 4 vCPUs (AMD EPYC), summing to 52 s.", "r²SCAN+rVV10 relaxation, 2 runs (11 atoms, 40 k-points): 14 s (2 steps) and 39 s (9 steps) on 4 vCPUs (AMD EPYC).", "r²SCAN+rVV10 single point with band energies (11 atoms, 40 k-points, bands at 44 k-points): 11 s on 16 vCPUs (AMD EPYC).", "r²SCAN+rVV10 single point with band energies, 2 runs (11 atoms, 40 k-points): 13 s (bands at 14 k-points) and 16 s (bands at 19 k-points) on 4 vCPUs (AMD EPYC).", "r²SCAN+rVV10+SOC single point with band energies (11 atoms, 24 k-points, bands at 9 k-points): 12 s on 16 vCPUs (AMD EPYC).", "Together these used 16 vCPU-minutes."]}}